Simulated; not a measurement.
{"formula": "TiTaSn4", "space_group": "I4/mcm", "property": "Mössbauer parameters", "of": {"nucleus": "119Sn"}, "method": {"name": "r²SCAN", "program": "dft", "known_error": "In our tests its isomer shifts missed 27 measured ones by 0.12 mm/s on average, and its splittings were typically a quarter off, and too large for tin(II)."}, "notes": ["The parameters are for atoms at rest. Velocities are for the γ ray of 23.87 keV. The splitting has the sign of eQVzz, for the excited level's tabulated quadrupole moment Q of −132 mb (Stone, IAEA, INDC(NDS)-0833, 2021).", "The isomer shift is against CaSnO₃ or SnO₂, from the density at the nucleus by a straight line that is fitted to the measured shifts of 27 sites. How well it ranks similar crystals hasn't been tested.", "Spin–orbit coupling is left out, which can move the gradients at and beside Ta and Sn. In our tests it moved some heavy elements' by next to nothing, and Bi's in Bi₂Se₃ by over half.", "The remaining notes are on the crystal's structure and ground state.", "r²SCAN puts grey tin, the reference for Sn, about 0.1 eV per atom too far below white tin, the metal (against the real difference in Mehl et al., arXiv:2010.07168). So a metal's formation energy can be about 0.1 eV too high for each Sn atom, as our fit to measured intermetallics also finds, with a wide scatter. That changes its energy above the hull only where elemental Sn is a competing phase."], "values": {"sites": {"Sn": {"isomer_shift_mm_per_s": 2.05, "quadrupole_splitting_mm_per_s": 1.94, "Vzz_1e21_V_per_m2": -22.8, "asymmetry": 0.41, "Vzz_axis": "at right angles to c"}}}, "structure": {"cell": {"a": 6.913, "c": 11.322}, "sites": [["Ti", "4c", 0, 0, 0], ["Ta", "4a", 0, 0, 0.25], ["Sn", "16l", 0.1575, 0.6575, 0.1322]], "relaxed_in": "r²SCAN", "starting_structure": "a calculated one from the Alexandria database"}, "ground_state": {"method": "r²SCAN", "program": "dft", "energy_above_hull_meV_per_atom": 77, "magnetic_order": "none"}, "notes_on_the_results": {"notes": ["By Löwdin's projections, Sn's valence shell holds 1.45 s and 2.71 p electrons, of which the p orbital along the axis of Vzz holds 1.08 electrons, and the two across it 0.81 each on average. These counts move charge from anions to cations, so they compare only between sites with like neighbours, and to about 0.03 electron. In our tests such counts followed large changes of a gradient, but not always those of about 10%. In a few test crystals an s electron was worth about +3.6 mm/s of shift, and a p electron −0.4."]}, "run_times": {"this_property": ["r²SCAN single point with electric field gradients (12 atoms, 9×9×9 k-mesh): 13 s on 16 vCPUs (AMD EPYC).", "r²SCAN single point with electric field gradients (12 atoms, 7×7×7 k-mesh): 27 s on 4 vCPUs (Intel Xeon).", "r²SCAN single point (12 atoms, 7×7×7 k-mesh): 42 s on 4 vCPUs (Intel Xeon).", "Together these used 8.1 vCPU-minutes."]}}